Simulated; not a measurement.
{"formula": "C6H6BrN5", "space_group": "P2_1", "property": "Bader charges", "method": {"name": "r²SCAN+rVV10, with Bader's analysis of the density", "program": "our DFT code", "known_error": "In our tests on over 100 crystals, our DFT code's and VASP's mean charges of an element differed by 0.01 e in the median, and by about 0.3 e at most, in perchlorates, where our DFT code's match a calculation with all the electrons."}, "notes": ["Sites are numbered by element in the order of the structure's list, and are given only where an element's atoms differ by 0.05 e or more.", "A Bader charge is not an oxidation state: in a salt it's usually smaller, and in an alloy it also counts how the atoms share the space.", "Our own script averages the atoms' charges, and gives any maximum of the density on a bond between two like atoms of a non-metal or metalloid to those atoms.", "The remaining notes are on the crystal's structure and ground state.", "In a crystal of molecules, the gap in r²SCAN+rVV10 was typically 35 to 45% narrower than by G₀W₀ in our tests."], "values": {"mean_charges_e": {"C": 0.36, "H": 0.27, "N": -0.62, "Br": -0.72}, "charges_of_unlike_sites_e": {"C1": 0.03, "C2": 0.51, "C3": 1.07, "C4": 0.03, "C5": 0.04, "C6": 0.48, "H1": 0.16, "H2": 0.12, "H3": 0.52, "H4": 0.5, "H5": 0.15, "H6": 0.18, "N1": -0.09, "N2": -0.85, "N3": -0.11, "N4": -0.68, "N5": -1.36}, "mean_basin_volumes_Å3": {"C": 9.8, "H": 4.7, "N": 13.7, "Br": 43.3}}, "structure": {"cell": {"a": 4.734, "b": 7.715, "c": 10.923, "beta": 90.15}, "sites": [["C", "2a", 0.0052, 0, 0.1911], ["C", "2a", 0.0761, 0.1618, 0.1476], ["C", "2a", 0.0927, 0.7643, 0.3422], ["C", "2a", 0.1494, 0.9353, 0.2931], ["C", "2a", 0.3581, 0.0361, 0.3493], ["C", "2a", 0.4181, 0.1973, 0.3026], ["H", "2a", 0.0245, 0.7193, 0.9317], ["H", "2a", 0.1572, 0.4266, 0.8563], ["H", "2a", 0.2579, 0.1609, 0.7656], ["H", "2a", 0.3314, 0.3751, 0.1668], ["H", "2a", 0.4718, 0.9889, 0.4285], ["H", "2a", 0.4247, 0.7834, 0.6584], ["N", "2a", 0.0862, 0.0082, 0.6314], ["N", "2a", 0.1097, 0.1546, 0.6947], ["N", "2a", 0.1255, 0.5291, 0.4434], ["N", "2a", 0.2406, 0.6866, 0.4299], ["N", "2a", 0.2774, 0.2544, 0.2038], ["Br", "2a", 0.4523, 0.6202, 0.0858]], "relaxed_in": "r²SCAN+rVV10", "starting_structure": "a measured one from the Crystallography Open Database"}, "ground_state": {"method": "r²SCAN+rVV10", "program": "our DFT code", "energy_above_hull_meV_per_atom": 274, "magnetic_order": "none"}, "run_times": {"this_property": ["Our DFT code, r²SCAN+rVV10 single point with Bader charges (36 atoms, 96 k-points): 28 s on 16 vCPUs (AMD EPYC)."]}}